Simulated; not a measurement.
{"formula": "Nb3VMo8", "space_group": "Immm", "property": "Bader charges", "method": {"name": "r²SCAN, with Bader's analysis of the density", "program": "our DFT code", "known_error": "In our tests on over 100 crystals, our DFT code's and VASP's mean charges of an element differed by 0.01 e in the median, and by about 0.3 e at most, in perchlorates, where our DFT code's match a calculation with all the electrons."}, "notes": ["A Bader charge is not an oxidation state: in a salt it's usually smaller, and in an alloy it also counts how the atoms share the space.", "Our own script averages the atoms' charges, and gives any maximum of the density on a bond between two like atoms of a non-metal or metalloid to those atoms.", "Electrons between the atoms, as in an electride, count as an atom's unless the density has a maximum there."], "structure": {"cell": {"a": 4.477, "b": 8.964, "c": 9.548}, "sites": [["Nb", "2a", 0, 0, 0], ["Nb", "4h", 0, 0.2473, 0.5], ["V", "2d", 0.5, 0, 0.5], ["Mo", "4i", 0, 0, 0.3326], ["Mo", "4j", 0.5, 0, 0.1721], ["Mo", "8l", 0, 0.2526, 0.1691]], "relaxed_in": "r²SCAN", "starting_structure": "a calculated one from the Alexandria database"}, "values": {"mean_charges_e": {"Nb": 0.59, "V": 0.71, "Mo": -0.31}, "mean_basin_volumes_Å3": {"Nb": 14.7, "V": 11.4, "Mo": 17.0}}, "ground_state": {"method": "r²SCAN", "program": "our DFT code", "energy_above_hull_meV_per_atom": 11, "magnetic_order": "none"}, "run_times": {"this_property": ["Our DFT code, r²SCAN single point with Bader charges (12 atoms, 540 k-points): 19 s on 16 vCPUs (AMD EPYC)."]}}